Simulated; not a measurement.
{"formula": "Ti4C2SbSe", "space_group": "P-6m2", "property": "Mössbauer parameters", "of": {"nucleus": "121Sb"}, "method": {"name": "r²SCAN", "program": "dft", "known_error": "In our tests its isomer shifts missed 16 measured ones by 0.5 mm/s on average, and its quadrupole couplings missed 83 measured ones of various elements, three of them Sb's, by 10% in the median."}, "notes": ["The parameters are for atoms at rest. Velocities are for the γ ray of 37.13 keV. The coupling is eQVzz, for the ground level's tabulated quadrupole moment Q of −543 mb (Stone, IAEA, INDC(NDS)-0833, 2021).", "The isomer shift is against InSb, from the density at the nucleus by a straight line that is fitted to the measured shifts of 16 sites. In our tests that line put InSb itself at +0.47 mm/s, and not at zero. How well it ranks similar crystals hasn't been tested.", "Spin–orbit coupling is left out, which can move the gradients at and beside Sb. In our tests it moved some heavy elements' by next to nothing, and Bi's in Bi₂Se₃ by over half."], "structure": {"cell": {"a": 3.252, "c": 12.382}, "sites": [["Ti", "2g", 0, 0, 0.3525], ["Ti", "2h", "1/3", "2/3", 0.1772], ["C", "2i", "2/3", "1/3", 0.2638], ["Sb", "1a", 0, 0, 0], ["Se", "1d", "1/3", "2/3", 0.5]], "relaxed_in": "r²SCAN", "starting_structure": "a calculated one from the Open Quantum Materials Database"}, "values": {"sites": {"Sb": {"isomer_shift_mm_per_s": -0.12, "quadrupole_coupling_mm_per_s": 11.35, "Vzz_1e21_V_per_m2": -25.9, "asymmetry": 0, "Vzz_axis": "along c"}}}, "ground_state": {"method": "r²SCAN", "program": "dft", "energy_above_hull_meV_per_atom": 7, "magnetic_order": "none"}, "notes_on_the_results": {"notes": ["By Löwdin's projections, Sb's valence shell holds 1.64 s and 3.62 p electrons, of which the p orbital along the axis of Vzz holds 1.39 electrons, and the two across it 1.12 each on average. These counts move charge from anions to cations, so they compare only between sites with like neighbours, and to about 0.03 electron. In our tests such counts followed large changes of a gradient, but not always those of about 10%. In a few test crystals an s electron was worth about −19 mm/s of shift, and a p electron +1."]}, "run_times": {"this_property": ["r²SCAN single point with electric field gradients (8 atoms, 4,375 k-points): 18 s on 16 vCPUs (AMD EPYC).", "r²SCAN single point with electric field gradients (8 atoms, 2,400 k-points): 38 s on 4 vCPUs (AMD EPYC).", "r²SCAN single point (8 atoms, 900 k-points): 27 s on 4 vCPUs (AMD EPYC).", "Together these used 9.1 vCPU-minutes."]}}